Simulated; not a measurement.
{"formula": "BaRhZn", "space_group": "P4/nmm", "property": "magnetic ground state among collinear orders", "method": {"name": "r²SCAN", "program": "dft", "known_error": "On metals with no moment on V to Ni or in an f shell in our tests, it told rightly whether a magnet has a net moment or is an antiferromagnet in 4 of 7, gave moments to 7 of 18 that have no magnetic order, and made weak magnets' moments several times too large. Its competing phases and elements may have used any of our builds. Put on one zero, their energies agreed within 0.13 meV per atom in nine of ten, but about one magnetic run in fifty ended in another state."}, "notes": ["The moments are spins alone, and a site's is that within a sphere whose radius is about 0.4 of its atom's shortest bond."], "caution": "Some of these results are doubtful; see the notes after them.", "values": {"magnetic_order": "antiferromagnetic", "kind_of_order_is_decided_in_this_method": true, "net_moment_μB_per_formula_unit": 0.0, "site_moments_μB": {"Ba": [0.02, -0.02], "Rh": [0.08, -0.08], "Zn": [0.01, -0.01]}, "list_of_orders": [{"order": "parallel spins", "energy_meV_per_magnetic_atom": 0}, {"order": "the ground state's order", "energy_meV_per_magnetic_atom": 0.1}, {"order": "spins opposed in 1/4 of the Rh–Zn pairs at 2.51 Å, half of the Zn–Zn pairs at 3.83 Å and half at 4.59 Å", "energy_meV_per_magnetic_atom": 0.3}]}, "structure": {"origin_choice": 2, "cell": {"a": 4.577, "c": 8.394}, "sites": [["Ba", "2c", 0.25, 0.25, 0.2748], ["Rh", "2a", 0.75, 0.25, 0], ["Zn", "2c", 0.25, 0.25, 0.8774]], "relaxed_in": "r²SCAN", "starting_structure": "a calculated one from the Alexandria database"}, "ground_state": {"method": "r²SCAN", "program": "dft", "energy_above_hull_meV_per_atom": 33}, "notes_on_the_results": {"notes": ["By their coarse meshes of k-points, the list's energies can be several meV off.", "Spins are parallel out to 7.24 Å, and opposed in all of the Rh–Rh pairs at 8.39 Å and in all at 9.00 Å. Each spin is spread over several atoms or lies between them. The spin density's absolute value adds up to 0.42 μB per formula unit, and the moments within atomic spheres, without their signs, to 0.11. The state that counts as parallel spins has a net moment of 0.40 μB per formula unit. DFT often gives a metal weak moments that the real one lacks, so this one's may not be real.", "This is the lowest state found from 17 collinear starts. The list's distances and energies, per Rh, are from rougher runs with fewer k-points, on the structure relaxed from parallel spins. With the two compared states relaxed and with the full k-points, this state lies 3.8 meV per Rh below parallel spins. Most of the moment lies outside the spheres of the atoms that count as magnetic, so these energies aren't couplings between those atoms' spins. The list leaves out the starts that lost their opposed spins, or that were compared only on other k-points, and some higher states. On the structure relaxed from parallel spins, this order lies 3.2 meV per Rh below them with the full k-points, and 3.8 below them with a finer mesh."]}}